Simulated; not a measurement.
{"formula": "CuMnBr6", "space_group": "C2/m", "property": "orbital make-up of the electronic states", "method": {"name": "r²SCAN+U+rVV10 (U = 3 eV on Cu and 1.7 eV on Mn), with Löwdin's projections of the states", "program": "our DFT code", "known_error": "In our tests on eleven compounds of Cr to Ni, VASP's U, which acts on other orbitals than our DFT code's, gave the d states 1 to 9 points more of the valence edge, in one made the lowest empty state another band's, and moved the d states' centre up by up to 0.4 eV and the anion's p down by up to 0.6 in the five where those were compared, while another choice of orbitals often changes a share by 10 to 60% of itself."}, "notes": ["Our DFT code projects the states on free atoms' orbitals, made orthogonal by Löwdin's method, and our own script averages over energy, so counts and shares are approximate.", "A shell's centre is the mean energy of the middle 80% of its filled states, over all its element's atoms, and its marks are the means around their 10% and 90% points. Its count includes its share of the bonds, so a formally empty shell has one too.", "Energies are from the valence-band top, and states are counted down to −12 eV, or −17 for Br 4p. A shell may have gaps between its marks, so its centre is a mean and needn't be a level. Weight in a distant band can pull a mark far out, and the centre too.", "The U lowers the filled states of the shell that it acts on and raises the empty ones, so these figures depend on its size.", "The shares of the highest filled and the lowest empty state are means over any states that are degenerate with them. Those within 0.3 eV can differ, since a flatter band nearby can outweigh that state.", "The rest of the states lies in shells that aren't named, such as most elements' outer s, or in no orbital, as between the atoms. Most metals' empty p shells aren't projected on, so their neighbours' counts and shares take in part of that weight.", "These states are calculated without spin–orbit coupling, which would split Br 4p.", "The remaining notes are on the crystal's structure and ground state.", "In our tests on five chlorides and bromides, the gap in r²SCAN with a U was up to 1.5 eV too narrow.", "r²SCAN+U+rVV10 can choose the wrong magnetic order, or give one to a crystal that really has none.", "Where Cu is beyond divalent, the gap and the moments can be false: r²SCAN with a U gave both to LaCuO₃, whose films are paramagnetic metals (Wang et al., arXiv:2504.07369, 2025)."], "caution": "The crystal's structure or ground state is in some doubt; see the notes after the results.", "structure": {"cell": {"a": 6.522, "b": 10.861, "c": 6.232, "beta": 98.6}, "sites": [["Cu", "2a", 0, 0, 0], ["Mn", "2c", 0, 0, 0.5], ["Br", "4i", 0.3312, 0, 0.75], ["Br", "8j", 0.1349, 0.1569, 0.2667]], "relaxed_in": "r²SCAN+U+rVV10 (U = 3 eV on Cu and 1.7 eV on Mn)", "starting_structure": "a calculated one from the Alexandria database"}, "values": {"filled_shells": {"Cu 3d": {"electrons_per_atom": 9.5, "centre_eV": -3.56, "lower_mark_eV": -5.0, "upper_mark_eV": -2.0}, "Mn 3d": {"electrons_per_atom": 5.2, "centre_eV": -4.24, "lower_mark_eV": -5.1, "upper_mark_eV": -2.3}, "Br 4p": {"electrons_per_atom": 5.3, "centre_eV": -2.05, "lower_mark_eV": -4.4, "upper_mark_eV": -0.4}}, "shares_within_0.3_eV_of_the_valence_band_top_percent": {"Br 4p": 92, "Cu 3d": 7, "Mn 3d": 1, "the rest": 1}, "shares_within_0.3_eV_of_the_conduction_band_bottom_percent": {"Br 4p": 73, "Mn 3d": 23, "Cu 3d": 3, "the rest": 1}, "shares_of_the_highest_filled_state_percent": {"Br 4p": 87, "Cu 3d": 12, "the rest": 1}, "shares_of_the_lowest_empty_state_percent": {"Br 4p": 71, "Mn 3d": 28, "the rest": 2}, "other_spins_edge_below_the_valence_band_top_eV": 0.02, "other_spins_edge_above_the_conduction_band_bottom_eV": 2.38, "top_and_bottom_have_opposite_spins": false}, "ground_state": {"method": "r²SCAN+U+rVV10", "program": "our DFT code", "energy_above_hull_meV_per_atom": 133, "magnetic_order": "ferrimagnetic", "kind_of_order_is_decided_in_this_method": false}, "notes_on_the_results": {"notes": ["The remaining notes are on the crystal's structure and ground state.", "The magnetic order is undecided, since the lowest states are too close to rank with confidence.", "The gap depends on the order: in r²SCAN+U+rVV10 and on the same k-points, another state, with opposed spins and no net moment, has a gap that is 0.08 eV wider.", "The electrons with a U may settle in several states, and this is the lowest that a search found in this cell."]}, "run_times": {"this_property": ["Our DFT code, r²SCAN+U+rVV10 single point with density of states (8 atoms, 180 k-points, 900-point k-mesh for the density of states, spin-polarised): 94 s on 16 vCPUs (Intel Xeon)."]}}